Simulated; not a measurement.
{"series": "Permittivity and gap: perovskite BaTiO₃ with 1 Sr for Ba and 1 M for Ti in 8 formula units, with its cations in a quasi-random order, stress-free", "what_changes": "M", "about": "These values are gathered from the members' own records, and the series may have further members that aren't given here. A pair of members is compared in the methods that have both. The methods disagree on it if two put it in opposite orders, each by more than any stated margin, and it's otherwise too close to tell if one is within that margin. Signs are counted likewise. A percentage is null where the mean size is within the margin. Agreement between methods doesn't show that they're right.", "quantities": [{"quantity": "1000 over the mean static permittivity", "methods_and_checks": ["DFT in VASP at 0 K, in small ordered cells, from structures that the learned potential PET-MAD proposed. Each functional has its own relaxations. A ferroelectric cell's permittivity is that of one frozen domain. So a dopant or strain that makes it more polar can lower it here, and yet raise it at room temperature, by bringing the Curie point nearer. No such permittivity has a check against measurements. Of the checks against measurements that bear on such cells, r²SCAN+rVV10 passed 2 and missed 3, as the members' records say. It missed the check of changes with doping and alloying. A doped cell is one arrangement in one shape of cell, either of which can decide the sign of a change."], "members": [{"member": "Hf", "note": "By formal charges, its ions' shifts give a polarisation in µC/cm² of 20.4 in r²SCAN+rVV10, 20.9 in PBEsol and 17.5 in the LDA. Its own record lists a doubt.", "r²SCAN+rVV10": 22.9, "PBEsol": 20.7, "LDA": 16.0}, {"member": "Zr", "note": "By formal charges, its ions' shifts give a polarisation in µC/cm² of 21.3 in r²SCAN+rVV10, 21.6 in PBEsol and 18.4 in the LDA. Its own record lists a doubt.", "r²SCAN+rVV10": 23.0, "PBEsol": 20.8, "LDA": 16.7}], "agreement": {"margin": 0.4, "all methods": {"on_each_member's_sign": {"agree": 2, "disagree": 0}, "on_each_pair's_order": {"agree": 0, "disagree": 0, "too_close_to_tell": 1}}, "PBEsol against r²SCAN+rVV10": {"on_each_member's_sign": {"agree": 2, "disagree": 0}, "on_each_pair's_order": {"agree": 0, "disagree": 0, "too_close_to_tell": 1}, "mean_difference": -2.2, "mean_absolute_difference_as_percent_of_the_mean_size": 9.6, "mean_absolute_difference_in_changes_between_members_as_percent_of_their_mean_size": null}, "LDA against r²SCAN+rVV10": {"on_each_member's_sign": {"agree": 2, "disagree": 0}, "on_each_pair's_order": {"agree": 0, "disagree": 0, "too_close_to_tell": 1}, "mean_difference": -6.6, "mean_absolute_difference_as_percent_of_the_mean_size": 28.8, "mean_absolute_difference_in_changes_between_members_as_percent_of_their_mean_size": null}}}, {"quantity": "the permittivity between fields of ±1 MV/cm along the most polarisable axis", "methods_and_checks": ["DFT in VASP at 0 K, in small ordered cells, from structures that the learned potential PET-MAD proposed. Each functional has its own relaxations. Of the checks against measurements that bear on such cells, r²SCAN+rVV10 passed none and missed 1, as the members' records say. A doped cell is one arrangement in one shape of cell, either of which can decide the sign of a change."], "members": [{"member": "Hf", "note": "The field switches it in the LDA. Its own record lists a doubt.", "r²SCAN+rVV10": 45.9, "PBEsol": 51.6, "LDA": 234.0}, {"member": "Zr", "note": "Its own record lists a doubt.", "r²SCAN+rVV10": 45.2, "PBEsol": 50.6, "LDA": 118.0}], "agreement": {"margin": 1.4, "all methods": {"on_each_member's_sign": {"agree": 2, "disagree": 0}, "on_each_pair's_order": {"agree": 0, "disagree": 0, "too_close_to_tell": 1}}, "PBEsol against r²SCAN+rVV10": {"on_each_member's_sign": {"agree": 2, "disagree": 0}, "on_each_pair's_order": {"agree": 0, "disagree": 0, "too_close_to_tell": 1}, "mean_difference": 5.55, "mean_absolute_difference_as_percent_of_the_mean_size": 12.2, "mean_absolute_difference_in_changes_between_members_as_percent_of_their_mean_size": null}, "LDA against r²SCAN+rVV10": {"on_each_member's_sign": {"agree": 2, "disagree": 0}, "on_each_pair's_order": {"agree": 0, "disagree": 0, "too_close_to_tell": 1}, "mean_difference": 130.0, "mean_absolute_difference_as_percent_of_the_mean_size": 286.4, "mean_absolute_difference_in_changes_between_members_as_percent_of_their_mean_size": null}}}, {"quantity": "the gap, in eV", "methods_and_checks": ["DFT in VASP at 0 K, in small ordered cells, from structures that the learned potential PET-MAD proposed. Each functional has its own relaxations, but for the hybrids and any G₀W₀, which are on the r²SCAN+rVV10 structures. Of the checks against measurements that bear on such cells, HSE06 passed 1 and missed none, as the members' records say. A doped cell is one arrangement in one shape of cell, either of which can decide the sign of a change."], "members": [{"member": "Hf", "note": "Its own record lists a doubt.", "r²SCAN+rVV10": 2.83, "PBEsol": 2.42, "LDA": 2.26, "HSE06": 3.96, "dielectric-dependent hybrid": 4.02}, {"member": "Zr", "note": "Its own record lists a doubt.", "r²SCAN+rVV10": 2.85, "PBEsol": 2.43, "LDA": 2.28, "HSE06": 3.97, "dielectric-dependent hybrid": 4.03}], "agreement": {"margin": 0.02, "all methods": {"on_each_member's_sign": {"agree": 2, "disagree": 0}, "on_each_pair's_order": {"agree": 0, "disagree": 0, "too_close_to_tell": 1}}, "PBEsol against r²SCAN+rVV10": {"on_each_member's_sign": {"agree": 2, "disagree": 0}, "on_each_pair's_order": {"agree": 0, "disagree": 0, "too_close_to_tell": 1}, "mean_difference": -0.415, "mean_absolute_difference_as_percent_of_the_mean_size": 14.6, "mean_absolute_difference_in_changes_between_members_as_percent_of_their_mean_size": 50.0}, "LDA against r²SCAN+rVV10": {"on_each_member's_sign": {"agree": 2, "disagree": 0}, "on_each_pair's_order": {"agree": 0, "disagree": 0, "too_close_to_tell": 1}, "mean_difference": -0.57, "mean_absolute_difference_as_percent_of_the_mean_size": 20.1, "mean_absolute_difference_in_changes_between_members_as_percent_of_their_mean_size": 0.0}, "HSE06 against r²SCAN+rVV10": {"on_each_member's_sign": {"agree": 2, "disagree": 0}, "on_each_pair's_order": {"agree": 0, "disagree": 0, "too_close_to_tell": 1}, "mean_difference": 1.12, "mean_absolute_difference_as_percent_of_the_mean_size": 39.6, "mean_absolute_difference_in_changes_between_members_as_percent_of_their_mean_size": 50.0}, "dielectric-dependent hybrid against r²SCAN+rVV10": {"on_each_member's_sign": {"agree": 2, "disagree": 0}, "on_each_pair's_order": {"agree": 0, "disagree": 0, "too_close_to_tell": 1}, "mean_difference": 1.18, "mean_absolute_difference_as_percent_of_the_mean_size": 41.7, "mean_absolute_difference_in_changes_between_members_as_percent_of_their_mean_size": 50.0}}}]}